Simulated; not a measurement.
{"formula": "Ba4Ta2O9", "space_group": "P6_3/m", "property": "phonon spectrum", "method": {"name": "harmonic phonons by finite displacements in r²SCAN", "program": "The DFT code for the forces and phonopy 4.13 for the interpolation, with our own scripts for the force constants and sums", "known_error": "In our tests of r²SCAN on insulators without moments, the highest optical frequency at Γ, without any longitudinal shift, was typically 1.3% from the measured one (91 crystals) and the entropy at 298 K 1.2% (62), with nine in ten within about 6 and 4%, but one soft polar mode was 30% too low."}, "notes": ["The force constants are from frozen waves at 4 distinct wavevectors, on a superlattice that is at least 12 Å across.", "The LO–TO splitting is from Born charges and ε∞ found by perturbation theory with r²SCAN.", "The sums over the modes are given whether or not the crystal survives to each temperature, and leave out anharmonicity and thermal expansion.", "An instability between the calculated wavevectors could be missed, as could a weak one to a uniform strain.", "The Debye temperature is that of a Debye spectrum with the same mean frequency, and can lie far from the usual one, which rests on the sound waves.", "The dispersion's lines are in the reciprocal axes of the conventional cell, and run from Γ up to the wave that doubles the primitive cell. A point with * is interpolated, which is least sure for the lowest branches, and can make a real mode imaginary. At ζ = 0 the longitudinal modes have their shift for that direction.", "The values leave out spin–orbit coupling.", "The remaining notes are on the crystal's structure and ground state.", "In a wide-gap oxide of Ti, V, Nb, Ta, Mo or W, the gap in r²SCAN is typically 0 to 15% below the measured edge of absorption, by our tests."], "caution": "Some of these results are doubtful; see the notes after them.", "structure": {"cell": {"a": 6.095, "c": 16.528}, "sites": [["Ba", "2a", 0, 0, 0.25], ["Ba", "2b", 0, 0, 0], ["Ba", "4f", "1/3", "2/3", 0.1336], ["Ta", "4f", "1/3", "2/3", 0.6596], ["O", "6h", 0.4738, 0.046, 0.25], ["O", "12i", 0.1089, 0.3562, 0.6084]], "relaxed_in": "r²SCAN", "starting_structure": "a calculated one from the Materials Project"}, "values": {"has_imaginary_modes": null, "highest_frequency_cm-1": 803, "optical_frequencies_at_gamma_cm-1": [38, 38, 43, 43, 47, 49, 49, 71, 76, 80, 90, 90, 94, 94, 96, 97, 101, 101, 101, 107, 107, 126, 126, 127, 127, 129, 129, 129, 130, 130, 142, 153, 153, 160, 160, 164, 167, 167, 170, 170, 170, 204, 212, 216, 224, 269, 273, 300, 300, 300, 300, 300, 304, 304, 314, 314, 316, 316, 323, 323, 356, 360, 365, 431, 431, 431, 431, 443, 443, 444, 444, 499, 532, 532, 585, 625, 625, 626, 626, 637, 637, 638, 638, 760, 793, 797, 803], "frequencies_at_zone_boundary_cm-1": {"M": [4, 30, 38, 52, 57, 59, 59, 60, 66, 70, 72, 73, 75, 77, 80, 82, 84, 87, 88, 92, 95, 97, 108, 110, 115, 118, 121, 127, 127, 127, 130, 138, 139, 143, 160, 167, 168, 169, 174, 179, 182, 186, 192, 194, 197, 204, 206, 209, 254, 254, 300, 301, 309, 310, 311, 313, 316, 318, 326, 329, 332, 333, 337, 343, 420, 420, 424, 424, 441, 443, 444, 444, 466, 469, 477, 479, 502, 506, 631, 632, 641, 642, 652, 663, 723, 741, 758, 768, 785, 791], "A": [22, 22, 22, 22, 36, 36, 48, 48, 48, 48, 77, 77, 86, 86, 92, 92, 92, 92, 99, 99, 104, 104, 104, 104, 127, 127, 127, 127, 129, 129, 129, 129, 148, 148, 157, 157, 157, 157, 167, 167, 169, 169, 169, 169, 211, 211, 218, 218, 271, 271, 300, 300, 300, 300, 308, 308, 308, 308, 321, 321, 321, 321, 357, 357, 364, 364, 431, 431, 431, 431, 444, 444, 444, 444, 532, 532, 585, 585, 626, 626, 626, 626, 638, 638, 638, 638, 789, 789, 801, 801], "L": [24, 24, 45, 45, 55, 55, 61, 61, 66, 66, 72, 72, 77, 77, 83, 83, 85, 85, 91, 91, 97, 97, 111, 111, 114, 114, 123, 123, 129, 129, 136, 136, 138, 138, 164, 164, 168, 168, 179, 179, 183, 183, 192, 192, 200, 200, 208, 208, 254, 254, 301, 301, 309, 309, 314, 314, 318, 318, 324, 324, 332, 332, 341, 341, 420, 420, 424, 424, 442, 442, 443, 443, 467, 467, 478, 478, 504, 504, 632, 632, 641, 641, 657, 657, 732, 732, 763, 763, 788, 788]}, "dispersion_cm-1": {"(ζ, 0, 0)": {"ζ = 0": [0, 0, 0, 38, 38, 43, 43, 47, 49, 49, 71, 76, 80, 90, 90, 94, 94, 96, 97, 101, 101, 101, 107, 118, 126, 126, 127, 127, 129, 129, 130, 130, 142, 149, 153, 153, 160, 160, 164, 167, 170, 170, 170, 188, 204, 212, 216, 224, 269, 273, 300, 300, 300, 300, 304, 304, 312, 314, 314, 316, 323, 323, 356, 360, 365, 391, 431, 431, 431, 439, 443, 443, 444, 444, 499, 532, 532, 585, 625, 626, 626, 637, 637, 638, 638, 731, 760, 793, 797, 803], "ζ = 1/4*": [28, 34, 36, 46, 47, 49, 54, 60, 66, 67, 69, 73, 74, 81, 86, 90, 91, 91, 94, 94, 100, 102, 105, 108, 112, 120, 120, 126, 127, 128, 130, 133, 139, 148, 157, 164, 165, 166, 167, 174, 176, 179, 186, 189, 204, 207, 207, 215, 261, 264, 299, 303, 305, 306, 309, 313, 315, 316, 321, 323, 327, 327, 343, 347, 402, 409, 427, 427, 443, 443, 444, 447, 449, 454, 485, 500, 520, 520, 629, 630, 637, 638, 648, 655, 697, 735, 760, 780, 790, 797], "ζ = 1/2": [4, 30, 38, 52, 57, 59, 59, 60, 66, 70, 72, 73, 75, 77, 80, 82, 84, 87, 88, 92, 95, 97, 108, 110, 115, 118, 121, 127, 127, 127, 130, 138, 139, 143, 160, 167, 168, 169, 174, 179, 182, 186, 192, 194, 197, 204, 206, 209, 254, 254, 300, 301, 309, 310, 311, 313, 316, 318, 326, 329, 332, 333, 337, 343, 420, 420, 424, 424, 441, 443, 444, 444, 466, 469, 477, 479, 502, 506, 631, 632, 641, 642, 652, 663, 723, 741, 758, 768, 785, 791]}, "(ζ, ζ, 0)": {"ζ = 0": [0, 0, 0, 38, 38, 43, 43, 47, 49, 49, 71, 76, 80, 90, 90, 94, 94, 96, 97, 101, 101, 101, 107, 118, 126, 126, 127, 127, 129, 129, 130, 130, 142, 149, 153, 153, 160, 160, 164, 167, 170, 170, 170, 188, 204, 212, 216, 224, 269, 273, 300, 300, 300, 300, 304, 304, 312, 314, 314, 316, 323, 323, 356, 360, 365, 391, 431, 431, 431, 439, 443, 443, 444, 444, 499, 532, 532, 585, 625, 626, 626, 637, 637, 638, 638, 731, 760, 793, 797, 803], "ζ = 1/3*": [30, 36, 38, 38, 57, 57, 58, 58, 69, 69, 71, 72, 76, 76, 79, 79, 84, 84, 97, 98, 98, 105, 105, 107, 118, 118, 121, 121, 129, 129, 132, 138, 143, 152, 160, 160, 167, 167, 175, 185, 185, 188, 192, 199, 199, 201, 203, 203, 258, 258, 302, 311, 311, 312, 313, 316, 322, 322, 326, 326, 336, 336, 347, 347, 377, 377, 441, 442, 443, 444, 444, 447, 470, 470, 476, 476, 500, 500, 638, 638, 640, 640, 648, 663, 728, 744, 761, 761, 786, 786], "ζ = 1/2": [4, 30, 38, 52, 57, 59, 59, 60, 66, 70, 72, 73, 75, 77, 80, 82, 84, 87, 88, 92, 95, 97, 108, 110, 115, 118, 121, 127, 127, 127, 130, 138, 139, 143, 160, 167, 168, 169, 174, 179, 182, 186, 192, 194, 197, 204, 206, 209, 254, 254, 300, 301, 309, 310, 311, 313, 316, 318, 326, 329, 332, 333, 337, 343, 420, 420, 424, 424, 441, 443, 444, 444, 466, 469, 477, 479, 502, 506, 631, 632, 641, 642, 652, 663, 723, 741, 758, 768, 785, 791]}, "(0, 0, ζ)": {"ζ = 0": [0, 0, 0, 38, 38, 43, 43, 47, 49, 49, 76, 80, 84, 90, 90, 94, 94, 96, 97, 101, 101, 101, 107, 107, 126, 126, 127, 127, 129, 129, 129, 130, 130, 153, 153, 160, 160, 164, 164, 167, 167, 170, 170, 170, 204, 212, 216, 224, 269, 273, 300, 300, 300, 300, 304, 304, 314, 314, 316, 316, 323, 323, 356, 360, 363, 365, 431, 431, 431, 431, 443, 443, 444, 444, 532, 532, 585, 585, 625, 625, 626, 626, 637, 637, 638, 638, 786, 793, 797, 803], "ζ = 1/4*": [12, 12, 20, 32, 32, 45, 46, 46, 49, 49, 76, 79, 84, 90, 90, 91, 93, 93, 98, 101, 102, 102, 106, 106, 126, 126, 127, 127, 129, 129, 129, 129, 136, 154, 154, 159, 159, 159, 165, 168, 168, 169, 170, 170, 207, 214, 215, 222, 269, 272, 300, 300, 300, 300, 305, 305, 311, 311, 319, 319, 323, 323, 356, 359, 363, 364, 431, 431, 431, 431, 443, 443, 444, 444, 532, 532, 585, 585, 625, 625, 626, 626, 637, 637, 638, 638, 787, 791, 799, 803], "ζ = 1/2": [22, 22, 22, 22, 36, 36, 48, 48, 48, 48, 77, 77, 86, 86, 92, 92, 92, 92, 99, 99, 104, 104, 104, 104, 127, 127, 127, 127, 129, 129, 129, 129, 148, 148, 157, 157, 157, 157, 167, 167, 169, 169, 169, 169, 211, 211, 218, 218, 271, 271, 300, 300, 300, 300, 308, 308, 308, 308, 321, 321, 321, 321, 357, 357, 364, 364, 431, 431, 431, 431, 444, 444, 444, 444, 532, 532, 585, 585, 626, 626, 626, 626, 638, 638, 638, 638, 789, 789, 801, 801]}}, "density_of_states": {"bin_width_cm-1": 50, "percent_of_modes": [5, 18, 15, 12, 4, 2, 15, 1, 8, 4, 3, 0, 5, 2, 2, 4, 0]}, "mean_frequency_cm-1": 282, "mean_frequency_by_element_cm-1": {"Ba": 99, "Ta": 177, "O": 386}, "debye_temperature_of_the_mean_frequency_K": 540, "widest_gap_cm-1": 40, "branch_groups": [{"branches": 48, "range_cm-1": [0, 224], "kinetic_energy_percent": {"Ba": 49, "O": 30, "Ta": 20}}, {"branches": 2, "range_cm-1": [254, 273], "kinetic_energy_percent": {"O": 89, "Ta": 10}}, {"branches": 28, "range_cm-1": [299, 585], "kinetic_energy_percent": {"O": 94}}, {"branches": 8, "range_cm-1": [625, 744], "kinetic_energy_percent": {"O": 93}}, {"branches": 4, "range_cm-1": [758, 803], "kinetic_energy_percent": {"O": 98}}], "zero_point_energy_meV_per_atom": 52.4, "vibrational_free_energy_meV_per_atom": {"50 K": 52, "100 K": 48, "200 K": 32, "298 K": 8, "600 K": -106, "1000 K": -314}, "vibrational_entropy_J_per_K_mol_atoms": {"50 K": 3.8, "100 K": 10.0, "200 K": 20.2, "298 K": 27.9, "600 K": 43.5, "1000 K": 55.8}, "isochoric_heat_capacity_J_per_K_mol_atoms": {"50 K": 6.3, "100 K": 11.7, "200 K": 17.7, "298 K": 20.6, "600 K": 23.6, "1000 K": 24.4}, "isochoric_specific_heat_at_298_K_J_per_g_K": 0.293, "mean_on_site_force_constant_N_per_m": {"Ba": 99, "Ta": 572, "O": 179}, "rms_displacement_along_one_axis_at_298_K_Å": null, "rms_displacement_along_one_axis_at_0_K_Å": null, "rms_displacement_by_axis_at_298_K_Å": null}, "ground_state": {"method": "r²SCAN", "program": "dft", "energy_above_hull_meV_per_atom": 0, "magnetic_order": "none"}, "notes_on_the_results": {"notes": ["The mode of 4 cm⁻¹ at M is within the calculation's noise of zero, and so might be imaginary.", "The optical frequencies at Γ are without the shift of the longitudinal modes, which takes none above the highest.", "The zone's boundary is listed only where a wave doubles the cell. The softest mode there has 38% of its kinetic energy on Ta, 37% on Ba and 25% on O. O moves furthest.", "A mode at Γ or on the zone's boundary is too soft, beside the calculation's noise, to be sure of its frequency or that it's real, so the displacements are unsettled and may be far off, and the sums at 50 to 200 K are less sure than the rest.", "The remaining notes are on the crystal's structure and ground state.", "The crystal's relaxation began in space group P2_1/c with 60 atoms in the primitive cell, and ended within 0.03 Å of the higher symmetry of space group P6_3/m."]}, "run_times": {"this_property": ["r²SCAN single point (30 atoms, 32 k-points): 23 s on 4 vCPUs (AMD EPYC).", "r²SCAN single point, 75 runs: from 13 s (30 atoms, 32 k-points) to 40 s (60 atoms, 16 k-points) on 16 vCPUs, summing to 32 min.", "r²SCAN DFPT permittivity and Born charges with their ground state (30 atoms, 32 k-points, further k-points of its own for the field's response): 20 s on 16 vCPUs (AMD EPYC).", "phonopy, phonon spectrum and thermal properties from given force constants (30 atoms): 6 s on 4 vCPUs (AMD EPYC).", "phonopy, phonon density of states from given force constants (30 atoms): 3 s on 4 vCPUs (AMD EPYC).", "phonopy, phonon dispersion from given force constants (30 atoms): 2 s on 4 vCPUs (AMD EPYC).", "Together these used 8.7 vCPU-hours."]}}